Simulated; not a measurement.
{"formula": "BaAg2GeSe2S2", "space_group": "C2", "property": "Seebeck coefficient against doping and temperature", "of": {"carriers": "electrons"}, "method": {"name": "Boltzmann equation at a constant relaxation time, on r²SCAN's bands with spin–orbit coupling and without rVV10", "program": "The DFT code and BoltzTraP2 26.3.1", "known_error": "In our tests on 18 doped crystals with gaps under 1 eV in r²SCAN, it missed 76 measured coefficients by 24 μV/K in the median, and nine in ten by under 100."}, "notes": ["BoltzTraP2 interpolated the bands from 239 k-points that symmetry leaves distinct, and misses further points near the edges by about 1 meV.", "Each mass is that of one parabolic band with as many electrons and the same conductivity or Seebeck coefficient. Those are of the electrons alone, and count the undoped crystal's own among them.", "The values without an axis are for grains of all orientations side by side. In so low a symmetry the axes are the conductivity's principal ones, which are found anew at each doping and temperature.", "While one sign of carrier conducts, the coefficient depends on how the relaxation time changes with energy, and not on its length. The second set of values has scattering in proportion to the density of states, which in doped crystals missed measurements by more, nearly always falling short, and sometimes had the wrong sign.", "Doping only moves the Fermi level in the static crystal's bands, which is crude at 10²¹ per cm³. Phonon drag and polarons are left out, and whether the crystal can be so doped or so heated isn't calculated.", "The remaining notes are on the crystal's structure and ground state.", "r²SCAN+rVV10 puts Cu's and Ag's filled d levels too high, so such a compound's gap is typically 0.6 to 1.1 eV too narrow, and can close."], "caution": "Some of these results are doubtful; see the notes after them.", "values": {"net_doping_per_cm3": [1e+18, 1e+19, 1e+20, 1e+21], "seebeck_coefficient_microvolt_per_K": {"300 K": [-427, -235, -82, -34], "600 K": [-520, -324, -146, -59], "900 K": [-448, -382, -199, -78]}, "seebeck_coefficient_with_scattering_by_density_of_states_microvolt_per_K": {"300 K": [-374, -187, -50, 33], "600 K": [-463, -269, -96, 34], "900 K": [-336, -316, -132, 20]}, "seebeck_coefficient_by_axis_microvolt_per_K": {"best conducting": {"300 K": [-427, -235, -83, -39], "600 K": [-522, -326, -149, -65], "900 K": [-446, -386, -204, -83]}, "second": {"300 K": [-427, -235, -82, -37], "600 K": [-520, -325, -147, -63], "900 K": [-432, -384, -201, -83]}, "third": {"300 K": [-426, -234, -81, -20], "600 K": [-517, -321, -142, -42], "900 K": [-471, -375, -190, -63]}}, "conductivity_over_relaxation_time_1e18_per_ohm_m_s": {"300 K": [0.073, 0.72, 6.7, 43], "600 K": [0.068, 0.67, 6.3, 40], "900 K": [0.075, 0.6, 5.7, 36]}, "conductivity_over_relaxation_time_by_axis_1e18_per_ohm_m_s": {"best conducting": {"300 K": [0.083, 0.82, 7.7, 55], "600 K": [0.078, 0.77, 7.3, 51], "900 K": [0.088, 0.71, 6.7, 45]}, "second": {"300 K": [0.071, 0.7, 6.5, 43], "600 K": [0.066, 0.65, 6.2, 41], "900 K": [0.075, 0.59, 5.6, 36]}, "third": {"300 K": [0.064, 0.64, 5.9, 31], "600 K": [0.059, 0.59, 5.5, 29], "900 K": [0.063, 0.52, 4.8, 26]}}, "undoped_seebeck_coefficient_microvolt_per_K": {"600 K": -64, "900 K": -41}, "undoped_seebeck_coefficient_with_scattering_by_density_of_states_microvolt_per_K": {"600 K": 119, "900 K": 100}, "undoped_seebeck_coefficient_by_axis_microvolt_per_K": {"best conducting": {"600 K": -36, "900 K": -24}, "second": {"600 K": 29, "900 K": 28}, "third": {"600 K": -242, "900 K": -169}}, "undoped_conductivity_over_relaxation_time_1e18_per_ohm_m_s": {"600 K": 0.002, "900 K": 0.044}, "undoped_conductivity_over_relaxation_time_by_axis_1e18_per_ohm_m_s": {"best conducting": {"600 K": 0.0024, "900 K": 0.053}, "second": {"600 K": 0.0022, "900 K": 0.047}, "third": {"600 K": 0.0015, "900 K": 0.032}}, "undoped_carriers_of_each_sign_per_cm3": {"600 K": 1.6e+16, "900 K": 3.8e+17}, "fermi_level_above_the_conduction_band_bottom_eV": {"300 K": [-0.06, 0.0, 0.12, 0.43], "600 K": [-0.18, -0.06, 0.1, 0.41], "900 K": [-0.32, -0.15, 0.06, 0.37]}, "conductivity_mass_in_electron_masses": {"300 K": [0.39, 0.39, 0.42, 0.66], "600 K": [0.42, 0.42, 0.45, 0.7], "900 K": [0.46, 0.47, 0.5, 0.79]}, "seebeck_mass_in_electron_masses": {"300 K": [0.6, 0.6, 0.62, 1.1], "600 K": [0.62, 0.62, 0.64, 0.99], "900 K": [0.66, 0.66, 0.68, 0.9]}, "highest_power_factor_over_relaxation_time_1e10_W_per_m_K2_s": {"300 K": 5.0, "600 K": 14, "900 K": 25}, "doping_at_that_power_factor_per_cm3": {"300 K": 4e+19, "600 K": 1e+21, "900 K": 3e+20}, "seebeck_coefficient_at_that_power_factor_microvolt_per_K": {"300 K": -134, "600 K": -59, "900 K": -127}, "with_a_coefficient_of_at_least_100_microvolt_per_K": {"highest_power_factor_over_relaxation_time_1e10_W_per_m_K2_s": {"600 K": 14}, "doping_at_that_power_factor_per_cm3": {"600 K": 1e+20}, "seebeck_coefficient_at_that_power_factor_microvolt_per_K": {"600 K": -132}}, "gap_of_these_bands_eV": 0.77}, "structure": {"cell": {"a": 10.664, "b": 6.895, "c": 7.103, "beta": 130.57}, "sites": [["Ag", "4c", 0.1914, 0, 0.6772], ["Ba", "2a", 0, 0.9782, 0], ["Ge", "2b", 0, 0.5046, 0.5], ["Se", "4c", 0.1553, 0.3035, 0.8532], ["S", "4c", 0.1634, 0.6864, 0.4805]], "relaxed_in": "r²SCAN+rVV10", "starting_structure": "a calculated one from the Open Quantum Materials Database"}, "ground_state": {"method": "r²SCAN+rVV10", "program": "dft", "energy_above_hull_meV_per_atom": 4, "magnetic_order": "none"}, "notes_on_the_results": {"notes": ["The undoped crystal's own electrons and holes change the coefficient by 10 μV/K or more up to 10¹⁸ per cm³ at 900 K, and the second set's often at heavier doping and lower temperature too. Those values hang on the gap, and on giving electrons and holes the same relaxation time. r²SCAN usually makes a gap too narrow. HSE06 gives these bands a gap of 1.29 eV.", "The bands have a gap of 0.77 eV, against a gap of 0.78 eV without spin–orbit coupling.", "Within 0.3 eV of their bottom, the conduction bands have minima at Γ (one valley) and at the zone-boundary point k = (1, 0, 0) (one valley). Here k is in the reciprocal axes of the conventional cell. Valleys with a barrier of under 15 meV between them count as one.", "The undoped values hang on the gap, and the coefficient above all on the assumption that electrons and holes have the same relaxation time. At 600 and 900 K the two sets disagree even in its sign, so the bands alone don't settle it. At 600 K they hold only for a perfect crystal, since a real one's defects can outnumber so few carriers. At 300 K the gap is too wide for the sums to give them.", "The highest power factor is sought among the dopings of 10¹⁷ to 10²¹ per cm³ that give the coefficient the carriers' own sign, and leave the Fermi level within 0.5 eV of the gap. At 600 K its coefficient is under 100 μV/K in size, so the carriers' own conduction of heat would leave a poor thermoelectric."]}, "run_times": {"this_property": ["r²SCAN single point, 2 runs (8 atoms): 13 s (60 k-points) and 30 s (192 k-points) on 4 vCPUs (AMD EPYC).", "r²SCAN single point with band energies (8 atoms, 5×5×5 k-mesh, bands at 164 k-points): 19 s on 16 vCPUs (AMD EPYC).", "r²SCAN single point with band energies (8 atoms, 5×5×5 k-mesh, bands at 10 k-points): 20 s on 4 vCPUs (AMD EPYC).", "r²SCAN+SOC single point with band energies, 4 runs (8 atoms, 100 k-points): from 7 s (bands at 5 k-points) to 45 s (bands at 93 k-points) on 16 vCPUs, summing to 98 s.", "BoltzTraP2, band interpolation and Boltzmann transport (8 atoms, 6 bands, 239 irreducible k-points): 14 s on 4 vCPUs (AMD EPYC).", "BoltzTraP2, band interpolation and search for valleys (8 atoms, 6 bands, 239 irreducible k-points): 11 s on 4 vCPUs (AMD EPYC).", "Together these used 37 vCPU-minutes."]}}